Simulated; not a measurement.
{"formula": "La2CuZn3Ga4", "space_group": "P-4m2", "property": "Bader charges", "method": {"name": "r²SCAN, with Bader's analysis of the density", "program": "our DFT code", "known_error": "In our tests on over 100 crystals, our DFT code's and VASP's mean charges of an element differed by 0.01 e in the median, and by about 0.3 e at most, in perchlorates, where our DFT code's match a calculation with all the electrons."}, "notes": ["Sites are numbered by element in the order of the structure's list, and are given only where an element's atoms differ by 0.05 e or more.", "A Bader charge is not an oxidation state: in a salt it's usually smaller, and in an alloy it also counts how the atoms share the space.", "Our own script averages the atoms' charges, and gives any maximum of the density on a bond between two like atoms of a non-metal or metalloid to those atoms.", "Electrons between the atoms, as in an electride, count as an atom's unless the density has a maximum there."], "values": {"mean_charges_e": {"La": 1.48, "Cu": -0.43, "Zn": -0.32, "Ga": -0.39}, "charges_of_unlike_sites_e": {"Zn1": -0.21, "Zn2": -0.38, "Ga1": -0.32, "Ga2": -0.32, "Ga3": -0.46}, "mean_basin_volumes_Å3": {"La": 22.7, "Cu": 16.8, "Zn": 17.3, "Ga": 19.5}}, "structure": {"cell": {"a": 4.292, "c": 10.424}, "sites": [["La", "2g", 0, 0.5, 0.2444], ["Cu", "1a", 0, 0, 0], ["Zn", "1b", 0.5, 0.5, 0], ["Zn", "2g", 0, 0.5, 0.6365], ["Ga", "1c", 0.5, 0.5, 0.5], ["Ga", "1d", 0, 0, 0.5], ["Ga", "2g", 0, 0.5, 0.8758]], "relaxed_in": "r²SCAN", "starting_structure": "a calculated one from the Alexandria database"}, "ground_state": {"method": "r²SCAN", "program": "our DFT code", "energy_above_hull_meV_per_atom": 22, "magnetic_order": "none"}, "run_times": {"this_property": ["Our DFT code, r²SCAN single point with Bader charges (10 atoms, 432 k-points): 48 s on 4 vCPUs (AMD EPYC)."]}}